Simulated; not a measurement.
{"formula": "C15H17BrN2O4", "space_group": "P2_1", "property": "orbital make-up of the electronic states", "method": {"name": "r²SCAN+rVV10, with Löwdin's projections of the states", "program": "our DFT code", "known_error": "In our tests on 61 crystals, our DFT code and VASP agreed within 0.05 eV on a centre and 1 point on a share nine times in ten, but another choice of orbitals often changes a share by 10 to 60% of itself, and typically moves a centre by 0.1 eV, or by 0.3 for an early metal's d and 0.7 for a metal's p."}, "notes": ["Our DFT code projects the states on free atoms' orbitals, made orthogonal by Löwdin's method, and our own script averages over energy, so counts and shares are approximate.", "A shell's centre is the mean energy of the middle 80% of its filled states, over all its element's atoms, and its marks are the means around their 10% and 90% points. Its count includes its share of the bonds, so a formally empty shell has one too.", "Energies are from the valence-band top, and states are counted down to −12 eV. A shell may have gaps between its marks, so its centre is a mean and needn't be a level. Weight in a distant band can pull a mark far out, and the centre too.", "The shares of the highest filled and the lowest empty state are means over any states that are degenerate with them. Those within 0.3 eV can differ, since a flatter band nearby can outweigh that state.", "The rest of the states lies in shells that aren't named, such as most elements' outer s, or in no orbital, as between the atoms.", "These states are calculated without spin–orbit coupling, which would split Br 4p.", "The remaining notes are on the crystal's structure and ground state.", "In a crystal of molecules, the gap in r²SCAN+rVV10 was typically 35 to 45% narrower than by G₀W₀ in our tests."], "caution": "Some of these results are doubtful; see the notes after them.", "structure": {"cell": {"a": 6.506, "b": 8.996, "c": 13.452, "beta": 106.17}, "sites": [["C", "2a", 0.0137, 0, 0.0294], ["C", "2a", 0.0721, 0.589, 0.8102], ["C", "2a", 0.0507, 0.9026, 0.4822], ["C", "2a", 0.0625, 0.0925, 0.1158], ["C", "2a", 0.1423, 0.9984, 0.9623], ["C", "2a", 0.1973, 0.0253, 0.5361], ["C", "2a", 0.2238, 0.7652, 0.7199], ["C", "2a", 0.2405, 0.186, 0.1337], ["C", "2a", 0.2244, 0.7528, 0.235], ["C", "2a", 0.3202, 0.0912, 0.9808], ["C", "2a", 0.2984, 0.6059, 0.2862], ["C", "2a", 0.3505, 0.9762, 0.6393], ["C", "2a", 0.3682, 0.1855, 0.0663], ["C", "2a", 0.3951, 0.223, 0.7296], ["C", "2a", 0.425, 0.8272, 0.221], ["H", "2a", 0.0062, 0.0282, 0.2605], ["H", "2a", 0.0515, 0.4408, 0.5919], ["H", "2a", 0.0541, 0.37, 0.4705], ["H", "2a", 0.1249, 0.4275, 0.9853], ["H", "2a", 0.1024, 0.9253, 0.8957], ["H", "2a", 0.1077, 0.1229, 0.5474], ["H", "2a", 0.1136, 0.9761, 0.7192], ["H", "2a", 0.1421, 0.8057, 0.47], ["H", "2a", 0.0984, 0.7336, 0.1634], ["H", "2a", 0.151, 0.8141, 0.2861], ["H", "2a", 0.2279, 0.5376, 0.8446], ["H", "2a", 0.278, 0.2586, 0.2008], ["H", "2a", 0.4202, 0.0903, 0.9283], ["H", "2a", 0.4612, 0.8922, 0.626], ["H", "2a", 0.4205, 0.8434, 0.1398], ["H", "2a", 0.4602, 0.9357, 0.2585], ["H", "2a", 0.5058, 0.2589, 0.0803], ["O", "2a", 0.0994, 0.7405, 0.7832], ["O", "2a", 0.2064, 0.2365, 0.7232], ["O", "2a", 0.1917, 0.5056, 0.3063], ["O", "2a", 0.3137, 0.6687, 0.6843], ["N", "2a", 0.236, 0.9146, 0.7069], ["N", "2a", 0.4803, 0.1007, 0.6916], ["Br", "2a", 0.3744, 0.0963, 0.447]], "relaxed_in": "r²SCAN+rVV10", "starting_structure": "a measured one from the Crystallography Open Database"}, "values": {"filled_shells": {"C 2p": {"electrons_per_atom": 2.7, "centre_eV": -4.54, "lower_mark_eV": -8.8, "upper_mark_eV": -1.0}, "H 1s": {"electrons_per_atom": 0.7, "centre_eV": -4.99, "lower_mark_eV": -9.7, "upper_mark_eV": -2.1}, "O 2p": {"electrons_per_atom": 4.6, "centre_eV": -3.09, "lower_mark_eV": -6.9, "upper_mark_eV": -0.4}, "N 2p": {"electrons_per_atom": 3.7, "centre_eV": -5.07, "lower_mark_eV": -10.2, "upper_mark_eV": -0.4}, "Br 4p": {"electrons_per_atom": 5.1, "centre_eV": -1.11, "lower_mark_eV": -3.9, "upper_mark_eV": -0.3}}, "shares_within_0.3_eV_of_the_valence_band_top_percent": {"C 2p": 44, "O 2p": 30, "N 2p": 14, "Br 4p": 8, "H 1s": 3, "the rest": 2}, "shares_within_0.3_eV_of_the_conduction_band_bottom_percent": {"C 2p": 67, "O 2p": 21, "H 1s": 6, "the rest": 6}, "shares_of_the_highest_filled_state_percent": {"C 2p": 52, "N 2p": 17, "O 2p": 17, "Br 4p": 8, "H 1s": 4, "the rest": 2}, "shares_of_the_lowest_empty_state_percent": {"C 2p": 56, "O 2p": 29, "H 1s": 9, "Br 4p": 1, "the rest": 5}}, "ground_state": {"method": "r²SCAN+rVV10", "program": "our DFT code", "energy_above_hull_meV_per_atom": 196, "magnetic_order": "none"}, "notes_on_the_results": {"notes": ["What a shell has below the lowest energy that is counted, as in the 2s bands of N, O and F, is left out, so its count can be short. That limit may run through a band here, so the marks and centres of N 2p may depend on it.", "The remaining notes are on the crystal's structure and ground state.", "Its volume ends 6% smaller than in the measured structure from which it began. The calculation leaves out thermal and zero-point expansion."]}, "run_times": {"this_property": ["Our DFT code, r²SCAN+rVV10 single point with density of states (78 atoms, 36 k-points, 315-point k-mesh for the density of states): 9.4 min on 16 vCPUs (Intel Xeon)."]}}